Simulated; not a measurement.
{"formula": "ZrTiBr4", "space_group": "Cm", "property": "electric field gradients and quadrupole couplings", "method": {"name": "r²SCAN+U+rVV10 (U = 1.4 eV on Ti)", "program": "dft", "known_error": "In our tests on 74 crystals, none a known magnet or with a U, 83 quadrupole couplings lay typically 10% from the measured ones, but small ones can be far off, and in four salts with nearly degenerate d orbitals Fe's Mössbauer splittings were mostly 1.6 to 3 times too large."}, "notes": ["The gradients are for atoms at rest. Vzz is the tensor's principal value of largest size. A coupling is the size of eQVzz/h, for the isotope's tabulated quadrupole moment Q (Stone, IAEA, INDC(NDS)-0833, 2021). A site's number counts its element's sites in the structure's order.", "The gradients are those of the magnetic state, whose order, uneven filling of the orbitals or slight distortion can give a site a gradient or an asymmetry that the structure's symmetry forbids. Where it makes a site's atoms differ, the largest is given. An NQR line leaves out the hyperfine field of that order, which would split it.", "The remaining notes are on the crystal's structure and ground state.", "In our tests on five chlorides and bromides, the gap in r²SCAN with a U was up to 1.5 eV too narrow.", "r²SCAN+U+rVV10 can choose the wrong magnetic order, or give one to a crystal that really has none."], "caution": "The crystal's structure or ground state is in some doubt; see the notes after the results.", "structure": {"cell": {"a": 13.954, "b": 3.534, "c": 6.344, "beta": 101.8}, "sites": [["Zr", "2a", 0, 0, 0], ["Ti", "2a", 0.4925, 0, 0.603], ["Br", "2a", 0.1045, 0, 0.4298], ["Br", "2a", 0.3841, 0, 0.1723], ["Br", "2a", 0.6432, 0, 0.9446], ["Br", "2a", 0.8543, 0, 0.6495]], "relaxed_in": "r²SCAN+U+rVV10 (U = 1.4 eV on Ti)", "starting_structure": "a calculated one from the Alexandria database"}, "values": {"sites": {"Zr": {"Vzz_1e21_V_per_m2": 2.91, "asymmetry": 0.52, "isotope": "91Zr", "quadrupole_coupling_size_MHz": 12.4, "highest_NQR_line_MHz": 3.54}, "Ti": {"Vzz_1e21_V_per_m2": 3.03, "asymmetry": 0.06, "isotope": "49Ti", "quadrupole_coupling_size_MHz": 18.1, "highest_NQR_line_MHz": 3.88}, "Br1": {"Vzz_1e21_V_per_m2": 8.66, "asymmetry": 0.58, "Vzz_axis": "at 54° to its shortest bond (to Ti)", "isotope": "79Br", "quadrupole_coupling_size_MHz": 64.7, "highest_NQR_line_MHz": 34.1}, "Br2": {"Vzz_1e21_V_per_m2": 6.38, "asymmetry": 0.71, "Vzz_axis": "at 42° to its shortest bond (to Zr)", "isotope": "79Br", "quadrupole_coupling_size_MHz": 47.7, "highest_NQR_line_MHz": 25.8}, "Br3": {"Vzz_1e21_V_per_m2": 6.53, "asymmetry": 0.28, "Vzz_axis": "at 32° to its shortest bond (to Ti)", "isotope": "79Br", "quadrupole_coupling_size_MHz": 48.7, "highest_NQR_line_MHz": 24.7}, "Br4": {"Vzz_1e21_V_per_m2": 8.99, "asymmetry": 0.11, "Vzz_axis": "at 50° to its shortest bond (to Ti)", "isotope": "79Br", "quadrupole_coupling_size_MHz": 67.1, "highest_NQR_line_MHz": 33.6}}}, "ground_state": {"method": "r²SCAN+U+rVV10", "program": "dft", "energy_above_hull_meV_per_atom": 88, "magnetic_order": "antiferromagnetic"}, "notes_on_the_results": {"notes": ["By Löwdin's projections, Br1's p orbital along the axis of Vzz holds 1.76 electrons, and the two across it 1.84 each on average; Br3's p orbital along the axis of Vzz holds 1.74 electrons, and the two across it 1.77 each on average; Br4's p orbital along the axis of Vzz holds 1.73 electrons, and the two across it 1.79 each on average. These counts move charge from anions to cations, so they compare only between sites with like neighbours, and to about 0.03 electron. In our tests an imbalance of under 0.2 electron followed the gradient poorly.", "The remaining notes are on the crystal's structure and ground state.", "The electrons with a U may settle in several states, and this is the lowest that a search found in this cell."]}, "run_times": {"this_property": ["r²SCAN+U+rVV10 single point with electric field gradients (12 atoms, 150 k-points, spin-polarised): 47 s on 16 vCPUs (Intel Xeon).", "r²SCAN+U+rVV10 single point (12 atoms, 150 k-points, spin-polarised): 81 s on 16 vCPUs (Intel Xeon).", "Together these used 34 vCPU-minutes."]}}